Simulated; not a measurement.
{"formula": "LiAgCuBr4", "space_group": "Imma", "property": "effective masses", "method": {"name": "r²SCAN+rVV10 without spin–orbit coupling or phonons, as the bare bands' conductivity masses, averaged over each edge's carriers at 300 K", "program": "The DFT code and BoltzTraP2 26.3.1", "known_error": "We have no test on magnets or on bands as narrow as its holes', whose masses depend strongly on the functional, and whose real carriers often hop as small polarons."}, "notes": ["A carrier's mass is the harmonic mean over directions.", "The distance to the next band is the least at one k-point, among the states within 0.1 eV of the edge.", "The moments are held in their order, which a real crystal may have lost at 300 K. Another order, even of nearly the same energy, can halve or double a heavy mass.", "The remaining notes are on the crystal's structure and ground state.", "r²SCAN binds monovalent Cu in halides too weakly against divalent Cu and the metal, by 0.3 to 0.5 eV for each Cu atom in our tests against measurement. So it makes the real CuCl, CuBr and CuI unstable, and halides with less Cu too stable.", "Without a U, the gap in r²SCAN+rVV10 of a compound with moments on an open d shell can be several times too narrow.", "r²SCAN+rVV10 can choose the wrong magnetic order, or give one to a crystal that really has none."], "caution": "Some of these results are doubtful; see the notes after them.", "structure": {"cell": {"a": 8.306, "b": 8.268, "c": 9.802}, "sites": [["Li", "4c", 0.25, 0.25, 0.25], ["Ag", "4e", 0, 0.25, 0.6319], ["Cu", "4a", 0, 0, 0], ["Br", "8h", 0, 0.0338, 0.2438], ["Br", "8i", 0.2139, 0.25, 0.986]], "relaxed_in": "r²SCAN+rVV10", "starting_structure": "a calculated one from the Alexandria database"}, "values": {"electron_mass_mₑ": 0.77, "electron_masses_by_direction_mₑ": {"along c": 0.54, "along b": 0.85, "along a": 1.1}, "electron_density_of_states_mass_mₑ": 0.67, "effective_density_of_conduction_states_at_300_K_per_cm3": 1.4e+19, "distance_to_the_next_conduction_band_of_its_spin_eV": 0.14, "hole_mass_mₑ": 3.6, "hole_masses_by_direction_mₑ": {"along b": 1.5, "along a": 11, "along c": 13}, "hole_density_of_states_mass_mₑ": 8.0, "effective_density_of_valence_states_at_300_K_per_cm3": 5.7e+20, "distance_to_the_next_valence_band_of_its_spin_eV": 0.0}, "ground_state": {"method": "r²SCAN+rVV10", "program": "dft", "energy_above_hull_meV_per_atom": 51, "magnetic_order": "antiferromagnetic"}, "notes_on_the_results": {"notes": ["The gap of these bands, 0.21 eV, is well under HSE06's, 1.22, but HSE06 can overstate the gaps of such compounds, so either may be the nearer.", "The magnetic cell is twice as large as the crystal's primitive cell. That folds the bands, so the next band can be the same one, brought from another wavevector."]}, "run_times": {"this_property": ["r²SCAN+rVV10 single point with band energies, 8 runs (28 atoms, 144 k-points, spin-polarised): from 27 s (bands at 26 k-points) to 5.0 min (bands at 160 k-points) on 16 vCPUs, summing to 22 min.", "BoltzTraP2, band interpolation and Boltzmann transport (28 atoms, 22 bands, 414 irreducible k-points): 12 s on 4 vCPUs (AMD EPYC).", "Together these used 5.9 vCPU-hours."]}}